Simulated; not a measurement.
{"formula": "ZrHg3", "space_group": "Pm-3m", "property": "phonon-limited electrical resistivity", "method": {"name": "Harmonic phonons and their coupling to the electrons by linear response in PBEsol, with spin–orbit coupling, and then the Boltzmann equation, whose result our own script scales to the converged plasma energy", "program": "dft", "known_error": "In our tests on 16 heavy metals it gave 0.6 to 1.3 times the measured resistivities, and typically 0.85 times."}, "notes": ["The mesh of phonons stands for a supercell 13 Å wide. The electrons' smearing of 0.4 eV, with which the phonons were calculated, can hide a weak charge-density wave. For the sums over the Fermi surface, the phonons and their coupling were interpolated onto a much denser mesh.", "The wire is a square one along an edge of the cubic cell, whose walls scatter every electron diffusely. Wires in other directions may differ: in our two tests on cubic metals, they gave up to 7% more in NiAl, and about twice as much in ReO₃.", "In our tests on 19 superconductors, which were without spin–orbit coupling, λ in PBEsol missed the value inferred from experiment by a factor of 1.4 on average.", "It's in PBEsol since we don't run r²SCAN's linear response with spin–orbit coupling."], "caution": "Some of these results are doubtful; see the notes after them.", "structure": {"cell": {"a": 4.409}, "sites": [["Zr", "1a", 0, 0, 0], ["Hg", "3c", 0, 0.5, 0.5]], "relaxed_in": "r²SCAN", "starting_structure": "a measured one from the Crystallography Open Database"}, "values": {"resistivity_300K_microohm_cm": 47, "resistivity_rise_300K_percent_per_K": 0.34, "resistivity_77K_microohm_cm": 10, "resistivity_of_8nm_wire_along_best_of_three_axes_300K_microohm_cm": 62, "current_weighted_mean_free_path_300K_nm": 3.3, "drude_lifetime_300K_fs": 6.2, "electronic_thermal_conductivity_by_wiedemann_franz_300K_W_per_m_K": 16, "plasma_energy_eV": 4.1, "root_mean_square_fermi_speed_1e6_m_per_s": 0.41, "states_of_both_spins_at_fermi_level_per_eV_per_atom": 0.8, "electron_phonon_coupling_lambda": 0.53, "transport_electron_phonon_coupling": 0.69, "phonon_energy_below_which_half_of_the_transport_coupling_lies_meV": 7.6, "phonon_energy_below_which_half_of_the_resistivity_at_77K_lies_meV": 7.3}, "ground_state": {"method": "r²SCAN", "program": "dft", "energy_above_hull_meV_per_atom": 6, "magnetic_order": "none"}, "notes_on_the_results": {"notes": ["The values aren't for the structure given, but for the one to which it relaxes again in PBEsol without spin–orbit coupling, where its volume is 3.2% smaller.", "In μΩ cm, the resistivity is 1207 times the transport coupling, λ_tr, over the square of the plasma energy in eV, times 0.99 for how fully 300 K excites the phonons, and times 0.96 for the rest: the current favours the states that scatter least, and the bands change within kT of the Fermi level. The rise with temperature and the value at 77 K are by Ziman's formula, which at 77 K lay 10 to 80% above the full Boltzmann equation in our tests.", "The mean free path isn't scaled to the converged plasma energy, and its convergence with the mesh for the Fermi surface wasn't checked. With an eighth of the points on the mesh for the Fermi surface, the resistivity comes out within 1%, and the wire's differs by under 1%. The full mesh's density of states is within 3% of the converged one. The phonons' own mesh wasn't refined. The phonons were calculated directly at none of the wavevectors that would double the primitive cell, so an instability there could be missed.", "The remaining notes are on the crystal's structure and ground state.", "Learned potentials relaxed some other structures of this formula and put them higher, and DFT didn't calculate them, so one may still be lower."]}, "run_times": {"this_property": ["PBEsol single point (4 atoms, 5×5×5 k-mesh): 3 s on 4 vCPUs (AMD EPYC).", "PBEsol relaxation, 2 runs (4 atoms): 8 s (500 k-points, 5 steps) and 16 s (2,916 k-points, 4 steps) on 4 vCPUs (AMD EPYC).", "PBEsol+SOC DFPT electron–phonon coupling with its ground state, Boltzmann resistivity and Eliashberg equations (4 atoms, 9×9×9 k-mesh, 3×3×3 q-mesh, 22×22×22 fine k- and q-mesh): 7.2 min on 60 vCPUs (Intel Xeon).", "Together these used 7.2 vCPU-hours."]}}